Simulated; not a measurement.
{"formula": "K4Np3VS8", "space_group": "R-3m", "property": "plasma frequency and Fermi velocity", "method": {"name": "r²SCAN+rVV10", "program": "The DFT code and BoltzTraP2 26.3.1", "known_error": "In our tests on 28 metals, its plasma frequencies missed the measured ones by 13% in the median and were mostly too high, most of all in the magnets Fe and FeSn, at 1.7 and 2.6 times the measured."}, "notes": ["BoltzTraP2 interpolated the bands from 489 irreducible k-points. The sums over the Fermi surface are at 300 K, without spin–orbit coupling. The plasma frequency is Drude's, unscreened. All electrons are taken to have one mean free path λ, which isn't calculated. Correlations that make electrons heavier are left out.", "In reality an actinide's 5f bands are much changed by spin–orbit coupling and by correlation, which are left out, so these figures are only a rough guide wherever those bands reach the Fermi level.", "These are the figures of the magnetic order that is given, and can change much with that order.", "The remaining notes are on the crystal's structure and ground state.", "A partly filled 5f shell has several states in r²SCAN, and a calculation can end in one that is up to 0.1 eV per atom above the lowest, with another gap and another ranking of the magnetic orders.", "The ground state's moments on neptunium are the spins alone, without the orbital moments that spin–orbit coupling brings. The real moments on neptunium, and their order, may be quite different, or they may vanish.", "Without a U, r²SCAN+rVV10 can turn an insulating sulfide or selenide with moments into a metal, as r²SCAN did GaV₄S₈ in our tests, though most such metals had no gap in HSE06 either.", "r²SCAN+rVV10 can give a metal moments that are too large, or that the real one lacks, and can choose the wrong order."], "caution": "Some of these results are doubtful; see the notes after them.", "structure": {"cell": {"a": 7.998, "c": 21.874}, "sites": [["K", "3a", 0, 0, 0], ["K", "9e", 0.5, 0, 0], ["Np", "9d", 0.5, 0, 0.5], ["V", "3b", 0, 0, 0.5], ["S", "6c", 0, 0, 0.237], ["S", "18h", 0.1606, 0.8394, 0.5669]], "relaxed_in": "r²SCAN+rVV10", "starting_structure": "a calculated one from the Alexandria database"}, "values": {"plasma_frequency_eV": 1.04, "rms_fermi_velocity_1e5_m_per_s": 2.33, "resistivity_times_mean_free_path_1e-16_ohm_m2": 107, "lowest_plasma_frequency_eV": 0.05, "highest_plasma_frequency_eV": 1.28, "resistivity_times_mean_free_path_along_best_axis_1e-16_ohm_m2": 71.2, "resistivity_times_mean_free_path_along_worst_axis_1e-16_ohm_m2": null, "spin_polarisation_of_current_percent": 100}, "ground_state": {"method": "r²SCAN+rVV10", "program": "dft", "energy_above_hull_meV_per_atom": 20, "magnetic_order": "ferromagnetic", "kind_of_order_is_decided_in_this_method": false}, "notes_on_the_results": {"notes": ["The plasma frequency is 1.28 eV in the ab plane and 0.05 along c, with a root mean square of 1.04.", "The resistivity times λ is 71.2 × 10⁻¹⁶ Ω m² in the ab plane and 43000 along c, with a harmonic mean of 107. A product of over 999 isn't given as a value, since it is only rough, and the k-mesh's noise can make it far too low.", "The mean plasma frequency is 1.04 eV for the majority spin and 0.00 eV for the minority spin, which add in squares. In these sums the two spins have 0.19 and 0.00 states per eV and atom. With one relaxation time, the current's spin polarisation is 100%, in favour of the majority spin.", "A plasma frequency under 0.2 eV may be mostly the k-mesh's noise.", "The remaining notes are on the crystal's structure and ground state.", "The magnetic order is undecided, since the lowest states are too close to rank with confidence.", "The ground state's Fermi level lies about 0.3 eV below a gap of about 0.7 eV, with 1 hole between them for every 16 atoms. r²SCAN puts the filled 5f levels of neptunium too high and the empty ones too low, which can close a gap, and then makes its magnetic order unreliable."]}, "run_times": {"this_property": ["r²SCAN+rVV10 single point with band energies, 7 runs (16 atoms, 784 k-points, spin-polarised): from 3.2 min (bands at 189 k-points) to 6.8 min (bands at 489 k-points) on 16 vCPUs (Intel Xeon), summing to 33 min.", "BoltzTraP2, band interpolation and Boltzmann transport, 4 runs (16 atoms, 6 bands): from 2 s (32 irreducible k-points) to 4 s (489 irreducible k-points) on 4 vCPUs (Intel Xeon), summing to 11 s.", "Together these used 8.8 vCPU-hours."]}}